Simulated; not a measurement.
{"formula": "ScMnCoB2", "space_group": "I-4m2", "property": "Bader charges", "method": {"name": "r²SCAN, with Bader's analysis of the density", "program": "our DFT code", "known_error": "In our tests on over 100 crystals, our DFT code's and VASP's mean charges of an element differed by 0.01 e in the median, and by about 0.3 e at most, in perchlorates, where our DFT code's match a calculation with all the electrons."}, "notes": ["A Bader charge is not an oxidation state: in a salt it's usually smaller, and in an alloy it also counts how the atoms share the space.", "Our own script averages the atoms' charges, and gives any maximum of the density on a bond between two like atoms of a non-metal or metalloid to those atoms.", "Electrons between the atoms, as in an electride, count as an atom's unless the density has a maximum there.", "The remaining notes are on the crystal's structure and ground state.", "r²SCAN puts the magnetic metals Cr, Fe and Co too low in energy beside many of their compounds, so one that has been made can seem unstable, most of all where that element is among its competing phases.", "r²SCAN can give a metal moments that are too large, or that the real one lacks, and can choose the wrong order."], "values": {"mean_charges_e": {"Sc": 1.64, "Mn": 0.43, "Co": -0.23, "B": -0.92}, "mean_basin_volumes_Å3": {"Sc": 9.4, "Mn": 10.5, "Co": 11.6, "B": 10.6}}, "structure": {"cell": {"a": 3.416, "c": 9.039}, "sites": [["Sc", "2a", 0, 0, 0], ["Mn", "2c", 0, 0.5, 0.25], ["Co", "2d", 0, 0.5, 0.75], ["B", "4e", 0, 0, 0.3987]], "relaxed_in": "r²SCAN", "starting_structure": "a calculated one from the Alexandria database"}, "ground_state": {"method": "r²SCAN", "program": "our DFT code", "energy_above_hull_meV_per_atom": 91, "magnetic_order": "antiferromagnetic"}, "run_times": {"this_property": ["Our DFT code, r²SCAN single point with Bader charges (10 atoms, 800 k-points, spin-polarised): 1.8 min on 4 vCPUs (AMD EPYC)."]}}